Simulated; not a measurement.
{"formula": "Y2Au3Al4Si2", "space_group": "Cmmm", "property": "Bader charges", "method": {"name": "r²SCAN, with Bader's analysis of the density", "program": "our DFT code", "known_error": "In our tests on over 100 crystals, our DFT code's and VASP's mean charges of an element differed by 0.01 e in the median, and by about 0.3 e at most, in perchlorates, where our DFT code's match a calculation with all the electrons."}, "notes": ["Sites are numbered by element in the order of the structure's list, and are given only where an element's atoms differ by 0.05 e or more.", "A Bader charge is not an oxidation state: in a salt it's usually smaller, and in an alloy it also counts how the atoms share the space.", "Our own script averages the atoms' charges, and gives any maximum of the density on a bond between two like atoms of a non-metal or metalloid to those atoms.", "Electrons between the atoms, as in an electride, count as an atom's unless the density has a maximum there.", "The values leave out spin–orbit coupling."], "values": {"mean_charges_e": {"Y": 1.73, "Au": -3.21, "Al": 1.85, "Si": -0.62}, "charges_of_unlike_sites_e": {"Au1": -3.73, "Au2": -2.94}, "mean_basin_volumes_Å3": {"Y": 16.0, "Au": 34.8, "Al": 7.7, "Si": 20.9}}, "structure": {"cell": {"a": 4.203, "b": 24.017, "c": 4.142}, "sites": [["Y", "4i", 0, 0.1798, 0], ["Au", "2a", 0, 0, 0], ["Au", "4j", 0, 0.3743, 0.5], ["Al", "4i", 0, 0.4374, 0], ["Al", "4j", 0, 0.0644, 0.5], ["Si", "4j", 0, 0.274, 0.5]], "relaxed_in": "r²SCAN", "starting_structure": "a calculated one, made by putting other elements into a structure from the Materials Project or the Crystallography Open Database and relaxing it with the learned potential PET-OMat"}, "ground_state": {"method": "r²SCAN", "program": "our DFT code", "energy_above_hull_meV_per_atom": 0, "magnetic_order": "none"}, "run_times": {"this_property": ["Our DFT code, r²SCAN single point with Bader charges (11 atoms, 384 k-points): 34 s on 4 vCPUs (AMD EPYC)."]}}